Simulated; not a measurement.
{"formula": "CoRuSi", "space_group": "P4/nmm", "property": "optical response and colour of a metal", "method": {"name": "r²SCAN", "program": "dft", "known_error": "In our tests on 21 metals, its reflectance near 633 nm missed the measured one by 4 percentage points in the median, but by 19 to 28 in copper, TiN and AuAl₂, and in an earlier test by 38 in VN."}, "notes": ["The spectrum is that of independent particles, without local fields or spin–orbit coupling. The free electrons' damping isn't calculated, but taken as 0.1 eV. The transitions between bands are smeared by 0.1 eV, and their lifetimes, which would smooth peaks and dips, are left out.", "A reflectance is a flat surface's at normal incidence, and the colour is that of its mirror reflection in daylight. They and ε are means over polarisations. The film is free-standing and has that mean ε, and the sunlight is AM1.5G. The sphere is far smaller than the wavelength, and a value for a range is a mean over photon energy.", "These are the figures of the magnetic order that is given, and can change much with that order. The plasma energy and colour can be far off if the moments are false.", "The lowest plasmon is taken as the first energy at which ε₁ rises through zero with an ε₂ under 2, or under 5 if that zero is sharp. The strongest peak of energy loss can lie far higher. Over 8 eV ε₁ often grazes zero, so the plasmon can be many eV wide, and another zero could have counted. Its energy hasn't been tested against measurement.", "The remaining notes are on the crystal's structure and ground state.", "r²SCAN puts the magnetic metals Cr, Fe and Co too low in energy beside many of their compounds, so one that has been made can seem unstable, most of all where that element is among its competing phases.", "r²SCAN can give a metal moments that are too large, or that the real one lacks, and can choose the wrong order."], "caution": "The crystal's structure or ground state is in some doubt; see the notes after the results.", "structure": {"origin_choice": 2, "cell": {"a": 3.52, "c": 5.905}, "sites": [["Co", "2a", 0.75, 0.25, 0], ["Ru", "2c", 0.25, 0.25, 0.3416], ["Si", "2c", 0.25, 0.25, 0.7419]], "relaxed_in": "r²SCAN", "starting_structure": "a calculated one from the Alexandria database"}, "values": {"unscreened_plasma_energy_of_free_electrons_eV": 3.07, "least_unscreened_plasma_energy_over_polarisations_eV": 2.75, "polarisation_of_plasmon_and_onset": "across c", "lowest_plasmon_eV": 22.95, "interband_onset_eV": null, "reflectance_percent": {"450 nm": 48, "550 nm": 51, "633 nm": 53, "650 nm": 53}, "permittivity_at_633_nm": {"ε1": 1.2, "ε2": 21}, "interband_ε2": {"0.5 eV": 86, "0.75 eV": 44, "1 eV": 35, "1.25 eV": 33, "1.5 eV": 25, "2 eV": 20, "3 eV": 14, "5 eV": 8.2}, "colour_CIELAB": {"L*": 77, "a*": 1, "b*": 3, "C*": 3}, "sunlight_absorbed_by_an_opaque_piece_percent": 43, "daylight_through_a_10_nm_film_percent": 24, "width_of_hyperbolic_range_eV": 0.0, "absorption_of_a_small_sphere_in_water_um2_per_um3": {"400 to 700 nm": 14, "700 to 1350 nm": 5.0}, "mean_interband_ε2_from_800_to_2500_nm": 40}, "ground_state": {"method": "r²SCAN", "program": "dft", "energy_above_hull_meV_per_atom": 115, "magnetic_order": "antiferromagnetic"}, "notes_on_the_results": {"notes": ["The free electrons' plasma energy is 3.07 eV (3.2 across c and 2.7 along c). The plasmon is given for light polarised across c, where the crystal conducts best. That polarisation's ε₁ first rises through zero at 0.79 eV, but with an ε₂ of 36 that is too damped to count as a plasmon. The lowest zero that is sharp, or has little loss, is the plasmon at 22.95 eV.", "For light polarised across c, the ε₂ of the transitions between bands is already over 1 at 0.3 eV, the lowest energy that is looked at, so no onset is given. A clear window, in which it stays under 1 just above the plasmon, is looked for only where the plasmon lies under 5 eV.", "At 633 nm, depending on the polarisation, it reflects 52% across c and 56% along c, a contrast of 4 points.", "The absorption of a small sphere of it in water has no strong, clear peak between 0.5 and 5 eV, but rises to 51 μm² per μm³ by 5 eV. The sphere's plasmon needs ε₁ near −3.5 and a small ε₂.", "From 1.99 eV to 3.57 eV, ε₁ is negative for one polarisation and positive for another, and that is the widest of several such stretches. But to count as hyperbolic it has to be larger in size than ε₂ in both, and no such range is 0.05 eV wide. Within that stretch it comes nearest at 2.75 eV, where ε is 5.4 + 15i across c and −4.9 + 13i along c.", "The remaining notes are on the crystal's structure and ground state.", "The ground state leaves out spin–orbit coupling, which is strong on Ru, and can change or remove the moments, and with them the order and any gap."]}, "run_times": {"this_property": ["r²SCAN single point with independent-particle optics (12 atoms, 588 k-points, 147-point k-mesh for the optics, 164 bands, k·p interpolation between the k-points, spin-polarised): 23 s on 16 vCPUs (AMD EPYC)."]}}